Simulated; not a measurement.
{"formula": "Cm2AuP2O", "space_group": "C2/m", "property": "relaxed structure and formation energy", "method": {"name": "r²SCAN", "program": "dft", "known_error": "On compounds of Pa to Cm in our tests, with or without rVV10, it missed over 50 measured formation enthalpies by 0.07 to 0.08 eV per atom and 147 volumes by 2.2% on average."}, "notes": ["DFT took every step of the relaxation. No distortion of lower symmetry was looked for, except any that an order of spins or orbitals brings, so the crystal may be unstable against one.", "The values with spin–orbit coupling rest on a further run, with no atom moved and the spins started along c. All the others leave it out. With Pa to Cm we haven't tested the coupling's effect on the formation energy against measurement, and it can differ much between functionals and between programs.", "The hull is built from a list of measured and predicted phases of these elements, in the same method. Most of those were relaxed by a learned potential and then loosely by DFT, which in a few left the potential's cell as it was.", "In our tests the cohesive energies of 22 transition metals missed by 0.4 eV per atom on average, and a compound carries its elements' errors in proportion.", "In our tests the cohesive energies of Th to Cm missed by up to 1 eV per atom.", "The density takes Cm's mass number as 247.", "A label such as Cm1 counts that element's sites, in the structure's order.", "Our list of phases has no other structure of this formula, so none was compared.", "Nearly all the compounds of Cm from which the hull is built are copies of like elements' compounds, so a missing competing phase is likelier than usual.", "Curium has no stable isotope, so this crystal is radioactive.", "r²SCAN can choose the wrong magnetic order in a metal."], "caution": "Some of these results are doubtful; see the notes after them.", "values": {"formation_energy_eV_per_atom": -1.759, "energy_above_hull_meV_per_atom": 6, "cohesive_energy_eV_per_atom": 5.19, "band_gap_eV": 0.0, "states_at_fermi_level_per_eV_per_atom": 0.03, "unenhanced_sommerfeld_coefficient_mJ_per_K2_per_mol_of_atoms": 0.08, "density_g_per_cm3": 10.89, "volume_Å3_per_atom": 19.55, "magnetic_order": "antiferromagnetic", "kind_of_order_is_decided_in_this_method": false, "net_moment_μB_per_formula_unit": 0.0, "formation_energy_with_spin_orbit_eV_per_atom": -1.748, "band_gap_with_spin_orbit_eV": 0.0, "states_at_fermi_level_with_spin_orbit_per_eV_per_atom": 0.03, "dimensions_of_bonding": 3, "is_polar": false, "nearest_neighbours_Å": {"P–P": 2.21, "Cm–O": 2.33, "Au–P": 2.41}, "neighbours": {"Cm1": "3 O (2 at 2.35 and 1 at 2.37 Å), 4 P (1 at 2.92, 2 at 3.16 and 1 at 3.27 Å) and 2 Au at 3.26 Å [1 more P at 3.73 Å]", "Cm2": "1 O at 2.33 Å, 5 P (2 at 2.93, 2 at 2.96 and 1 at 3.22 Å) and 1 Au at 3.13 Å [2 more P at 3.37 Å]", "Au": "3 P (2 at 2.41 and 1 at 2.45 Å) and 1 Cm at 3.13 Å [AuP₃ trigonal plane]", "P1": "2 Au at 2.41 Å (121° apart) and 5 Cm at 2.92 to 3.27 Å", "P2": "1 P at 2.21 Å, 1 Au at 2.45 Å (P–P–Au 107°) and 4 Cm (2 at 2.93 and 2 at 3.16 Å)", "O": "4 Cm (1 at 2.33, 2 at 2.35 and 1 at 2.37 Å)"}, "shortest_distances_of_other_pairs_Å": {"Cm–Cm": 3.69}, "lowest_mixture_of_other_formulas": [{"formula": "CmP", "space_group": "Fm-3m", "share_of_atoms": 0.524, "formation_energy_eV_per_atom": -1.671, "structure_is_by_analogy": true}, {"formula": "Cm3O3(PO4)", "space_group": "C2/m", "share_of_atoms": 0.262, "formation_energy_eV_per_atom": -3.338, "structure_is_by_analogy": true}, {"formula": "Au", "share_of_atoms": 0.119}, {"formula": "AuP", "space_group": "Imma", "share_of_atoms": 0.095, "formation_energy_eV_per_atom": -0.157, "structure_is_from": "Alexandria"}], "energy_above_that_mixture_meV_per_atom": 6}, "structure": {"cell": {"a": 15.045, "b": 4.185, "c": 9.783, "beta": 130.38}, "sites": [["Cm", "4i", 0.1312, 0, 0.4501], ["Cm", "4i", 0.1763, 0, 0.12], ["Au", "4i", 0.4152, 0, 0.2028], ["P", "4i", 0.1486, 0, 0.7648], ["P", "4i", 0.4478, 0, 0.853], ["O", "4i", 0.2788, 0, 0.4277]], "relaxed_in": "r²SCAN", "before_relaxation": {"source": "a guess, made by putting other elements into another crystal's structure, with its cell estimated from like compounds, by learned potentials and a fit to DFT's volumes", "space_group": "C2/m", "cell": {"a": 15.036, "b": 4.174, "c": 9.824, "beta": 130.71}, "sites": [["Cm", "4i", 0.1314, 0, 0.4522], ["Cm", "4i", 0.1776, 0, 0.1196], ["Au", "4i", 0.4202, 0, 0.208], ["P", "4i", 0.1492, 0, 0.7643], ["P", "4i", 0.4453, 0, 0.8527], ["O", "4i", 0.2741, 0, 0.422]]}}, "notes_on_the_results": {"notes": ["The states at the Fermi level are averaged over about 0.1 eV. Its bands overlap so little that this average may be what gives it most of them, so they and the Sommerfeld coefficient are only rough.", "Through its 4 P and 3 O, Cm1 shares a face with 1 Cm, edges with 7 Cm and 2 Au, and corners with 6 Cm and 2 Au. Through its 5 P and 1 O, Cm2 shares a face with 1 Cm, edges with 6 Cm and 1 Au, and corners with 6 Cm (Cm–P–Cm 85 to 178°) and 6 Au. Through its 3 P, Au shares edges with 3 Cm, and corners with 8 Cm and 2 Au (Au–P–Au 121°).", "The formation energy is relative to antiferromagnetic distorted double hcp Cm, fcc Au, black P (measured enthalpies usually start from red P or else from white P, which lies higher) and O₂ molecules.", "The relaxed crystal is itself among the listed phases, one built by analogy with a form of Ce₂AuP₂O.", "The magnetic order is undecided, since the lowest states are too close to rank with confidence.", "It has no gap, as the valence and conduction bands overlap, by at least 0.07 eV.", "With spin–orbit coupling it has no gap, as the valence and conduction bands overlap by at least 0.06 eV. Without it there is none, as they overlap by at least 0.07 eV. The two overlaps come from different k-points, so a change in them needn't all be the coupling's.", "Its bands, in r²SCAN, touch or overlap only slightly, and that functional can close a real gap."]}, "run_times": {"relaxation_and_ground_state": ["r²SCAN single point (12 atoms, 40 k-points, spin-polarised): 51 s on 4 vCPUs (Intel Xeon).", "r²SCAN single point, 33 runs (spin-polarised): from 19 s (12 atoms, 135 k-points, light settings) to 5.2 min (24 atoms, 225 k-points) on 16 vCPUs, summing to 35 min.", "r²SCAN relaxation (12 atoms, 160 k-points, spin-polarised, 8 steps): 4.7 min on 16 vCPUs (Intel Xeon).", "r²SCAN single point with band energies, 3 runs (24 atoms, 225 k-points, spin-polarised): from 2.5 min (bands at 37 k-points) to 5.2 min (bands at 168 k-points) on 16 vCPUs (Intel Xeon), summing to 11 min.", "r²SCAN single point with density of states (24 atoms, 40 k-points, 320-point k-mesh for the density of states, spin-polarised): 2.6 min on 16 vCPUs (Intel Xeon).", "r²SCAN+SOC single point with density of states (24 atoms, 40 k-points, 320-point k-mesh for the density of states): 27 min on 16 vCPUs (Intel Xeon).", "r²SCAN+SOC single point with band energies (24 atoms, 40 k-points, bands at 12 k-points): 17 min on 16 vCPUs (Intel Xeon).", "Together these used 26 vCPU-hours."]}}